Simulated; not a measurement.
{"formula": "BaPdRhO6", "space_group": "P312", "property": "magnetic ordering temperature, exchange couplings and magnons", "method": {"name": "r²SCAN fit to collinear orders' energies, with a classical Monte Carlo", "program": "The DFT code and UppASD 6.0.2", "known_error": "On insulators in our tests, it came within a quarter of the measured ordering temperature for 8 of 17, and was mostly too high."}, "notes": ["The couplings are from the energies of collinear orders, with the relaxed crystal held. 16 runs were made, in cells of up to 36 atoms. The k-meshes have 36 to 80 points.", "The magnons are from linear spin-wave theory without anisotropy.", "The Curie–Weiss temperature is much rougher than an ordering temperature, and can have the wrong sign where couplings compete.", "A coupling's neighbours are the number of such pairs that an atom of its first site has, on average.", "With the same couplings, quantum spins S would have mean-field and Curie–Weiss temperatures (S + 1)/S times as large as these classical ones.", "The remaining notes are on the crystal's structure and ground state.", "r²SCAN can choose the wrong magnetic order, or give one to a crystal that really has none."], "caution": "The crystal's structure or ground state is in some doubt; see the notes after the results.", "values": {"neel_temperature_K": 79, "mean_field_temperature_K": 102, "curie_weiss_temperature_K": 52, "model_keeps_the_order": true, "magnon_bandwidth_meV": 24, "fastest_magnon_speed_km_per_s": 4.9, "slowest_magnon_speed_km_per_s": 3.8, "mean_spins_with_what_they_induce_μB": {"Rh": 3.0}, "chief_couplings": [{"pair": "Rh–Rh", "distance_Å": 5.2, "neighbours": 6, "spins": "parallel", "J_meV": 3.32}, {"pair": "Rh–Rh", "distance_Å": 7.76, "neighbours": 6, "spins": "opposed", "J_meV": -0.68}, {"pair": "Rh–Rh", "distance_Å": 7.76, "neighbours": 6, "spins": "opposed", "J_meV": -0.39}]}, "structure": {"cell": {"a": 5.203, "c": 5.758}, "sites": [["Ba", "1a", 0, 0, 0], ["Pd", "1d", "1/3", "2/3", 0.5], ["Rh", "1f", "2/3", "1/3", 0.5], ["O", "6l", 0.3794, 0.0074, 0.6867]], "relaxed_in": "r²SCAN", "starting_structure": "a calculated one from the Alexandria database"}, "ground_state": {"method": "r²SCAN", "program": "dft", "energy_above_hull_meV_per_atom": 95, "magnetic_order": "antiferromagnetic"}, "notes_on_the_results": {"notes": ["They are fitted to E = −Σ J e·e over pairs of unit vectors, so a positive J favours parallel spins. There are 5 couplings, out to 9.0 Å, which take in those of longer bonds. Of the couplings, 2 are too small to tell from none, and taken as none. The fit misses the energies by 0.14 meV per spin, where those energies span 18 meV per spin.", "All of one atom's couplings add up to: Rh +26.3 meV. In such a sum each counts as positive where it favours this order. In the model, parallel spins lie 6.5 meV per spin above this order, with the structure held.", "In the model this order is stable against every small turn, so no spiral, canting or other order lies lower.", "The remaining notes are on the crystal's structure and ground state.", "Without a U, the gap in r²SCAN of a compound with moments on an open d shell can be several times too narrow.", "The ground state leaves out spin–orbit coupling, which is strong on Rh, and can change or remove the moments, and with them the order and any gap."]}, "run_times": {"this_property": ["r²SCAN single point, 2 runs (18 atoms, 75 k-points, spin-polarised): 22 to 26 s each on 4 vCPUs (AMD EPYC).", "r²SCAN single point, 14 runs (spin-polarised): from 14 s (18 atoms, 80 k-points) to 39 s (36 atoms, 45 k-points) on 16 vCPUs (AMD EPYC), summing to 6.2 min.", "UppASD, classical Heisenberg Monte Carlo temperature scan with the model's ground state and spin waves (2 spins and 18 couplings per cell, supercells of some thousands of spins): 23 s on 16 vCPUs (Intel Xeon).", "Together these used 1.8 vCPU-hours."]}}